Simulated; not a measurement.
{"formula": "CrSn2V3(PO4)6", "space_group": "P1", "property": "band gap and magnetic moments under pressure", "method": {"name": "r²SCAN+U (U = 1 eV on Cr and 1 eV on V), from cells of slightly less and more volume with the shape and atoms relaxed, at 0 K", "program": "dft", "known_error": "In our tests of r²SCAN on nine mostly stiff crystals without moments, the gap's dE/d ln V was on average 1.0 eV from the measured one and its dE/dP 7 meV per GPa, though a soft crystal's error per GPa can be many times that, and those tests say nothing of a magnet's slopes."}, "notes": ["The slopes leave out spin–orbit coupling, which can change them.", "The remaining notes are on the crystal's structure and ground state.", "In our tests on oxides, the gap in r²SCAN with a U missed measured ones by 0.5 eV on average, and was about as often too wide as too narrow.", "r²SCAN+U can choose the wrong magnetic order, or give one to a crystal that really has none.", "With a U, an order of the d orbitals can distort a crystal far more than it really does."], "caution": "Some of these results are doubtful; see the notes after them.", "values": {"gap_slope_with_pressure_meV_per_GPa": null, "gap_slope_with_log_volume_eV": null, "least_direct_gap_slope_with_log_volume_eV": null, "log_moment_slope_with_log_volume": 0.03, "hydrostatic_bulk_modulus_GPa": 52.3}, "structure": {"cell": {"a": 8.318, "b": 8.329, "c": 8.984, "alpha": 62.65, "beta": 62.52, "gamma": 60.16}, "sites": [["Cr", "1a", 0, 0, 0], ["Sn", "1a", 0.3596, 0.3649, 0.9131], ["Sn", "1a", 0.8699, 0.8585, 0.4042], ["V", "1a", 0.1994, 0.202, 0.4017], ["V", "1a", 0.498, 0.4999, 0.5044], ["V", "1a", 0.7019, 0.6998, 0.9019], ["P", "1a", 0.0994, 0.8125, 0.7128], ["P", "1a", 0.3113, 0.5976, 0.2074], ["P", "1a", 0.3767, 0.1002, 0.7107], ["P", "1a", 0.5942, 0.8862, 0.2092], ["P", "1a", 0.8117, 0.3766, 0.7126], ["P", "1a", 0.8846, 0.3103, 0.2117], ["O", "1a", 0.0729, 0.2352, 0.2545], ["O", "1a", 0.1222, 0.82, 0.8686], ["O", "1a", 0.1447, 0.8007, 0.1802], ["O", "1a", 0.1475, 0.967, 0.5416], ["O", "1a", 0.1897, 0.1218, 0.8646], ["O", "1a", 0.2408, 0.4443, 0.239], ["O", "1a", 0.2573, 0.6121, 0.6857], ["O", "1a", 0.3366, 0.5644, 0.3806], ["O", "1a", 0.3386, 0.155, 0.5369], ["O", "1a", 0.443, 0.0783, 0.2418], ["O", "1a", 0.4432, 0.2594, 0.6844], ["O", "1a", 0.4927, 0.592, 0.0521], ["O", "1a", 0.5361, 0.904, 0.7365], ["O", "1a", 0.5597, 0.7201, 0.3813], ["O", "1a", 0.5873, 0.869, 0.0521], ["O", "1a", 0.6098, 0.4448, 0.6888], ["O", "1a", 0.7149, 0.3417, 0.3825], ["O", "1a", 0.7981, 0.8755, 0.1825], ["O", "1a", 0.8152, 0.5317, 0.7538], ["O", "1a", 0.8255, 0.1867, 0.8627], ["O", "1a", 0.8749, 0.4888, 0.0562], ["O", "1a", 0.8763, 0.1431, 0.185], ["O", "1a", 0.9003, 0.8174, 0.7473], ["O", "1a", 0.9645, 0.3566, 0.5356]], "relaxed_in": "r²SCAN+U (U = 1 eV on Cr and 1 eV on V)", "starting_structure": "a calculated one from the Materials Project"}, "ground_state": {"method": "r²SCAN+U", "program": "dft", "energy_above_hull_meV_per_atom": 54, "band_gap_eV": 0.37, "band_gap_with_spin_orbit_eV": 0.36, "magnetic_order": "ferromagnetic", "kind_of_order_is_decided_in_this_method": false}, "notes_on_the_results": {"notes": ["With 1% less and more volume (steps of 0.01 in ln V), and the shape and atoms relaxed, in the same magnetic order, the pressure changes by +0.52 and −0.52 GPa, which is a bulk modulus of 52.3 GPa. Each 1% of volume changes a by 0.39%, b by 0.44% and c by 0.23%, and the angles too.", "The r²SCAN+U gap changes by −7 meV when squeezed and by −12 meV when stretched. Those make no single slope. The squeezed side alone gives a dE/d ln V of 0.70 eV and the stretched side −1.23, and neither counts as a result.", "The least direct gap changes by 0 meV when squeezed and by −17 meV when stretched. Those make no single slope. The squeezed side alone gives a dE/d ln V of 0.02 eV and the stretched side −1.66, and neither counts as a result.", "The integral of the spin density's size, which is 0.22 μB per atom, changes by −0.01% when squeezed and by +0.05% when stretched, so d ln m/d ln V is 0.03. The net moment doesn't change.", "The remaining notes are on the crystal's structure and ground state.", "The crystal's relaxation began in space group R3 with 36 atoms in the primitive cell, and didn't keep that symmetry.", "The magnetic order is undecided, since the lowest states are too close to rank with confidence."]}, "run_times": {"this_property": ["r²SCAN+U relaxation in a fixed cell, 11 runs (36 atoms, 100 k-points, spin-polarised): from 2.5 min (1 step) to 14 min (10 steps) on 16 vCPUs (AMD EPYC), summing to 1.8 h.", "r²SCAN+U single point with band energies, 3 runs (36 atoms, 100 k-points, spin-polarised): from 1.9 min (bands at 51 k-points) to 2.6 min (bands at 50 k-points) on 16 vCPUs (AMD EPYC), summing to 6.9 min.", "Together these used 30 vCPU-hours."]}}